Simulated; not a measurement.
{"formula": "FeRh4Zn3", "space_group": "Pmmm", "property": "magnetocrystalline anisotropy and orbital moments", "method": {"name": "r²SCAN with spin–orbit coupling, in the projected form, by second variation, summed by tetrahedra", "program": "dft", "known_error": "On 20 ferromagnetic metals in our tests, given their measured structures and orders, it had the measured easy direction for 16 and the anisotropy constant within a factor of two for 10, but another order can reverse its sign. r²SCAN has no unique form for spins that can tilt. On 60 random magnets with small cells, in the DFT code but with smearing, older PAW data and coarser k-meshes, the spin–orbit part in its multicollinear form, which we trust less, differed from the projected form's by a median of 21%, and had the other sign for 6. In the projected form, second variation came within 10% of self-consistent runs for 56 of the 58 of those that had both."}, "notes": ["The anisotropy is for 0 K, and includes the dipolar energy. We haven't tested the orbital moments against measurements.", "An element's sites are numbered as they come in the structure.", "The remaining notes are on the crystal's structure and ground state.", "r²SCAN puts the magnetic metals Cr, Fe and Co too low in energy beside many of their compounds, so one that has been made can seem unstable, most of all where that element is among its competing phases.", "r²SCAN can give a metal moments that are too large, or that the real one lacks, and can choose the wrong order."], "structure": {"cell": {"a": 3, "b": 4.219, "c": 8.419}, "sites": [["Fe", "1a", 0, 0, 0], ["Rh", "1f", 0.5, 0.5, 0], ["Rh", "1h", 0.5, 0.5, 0.5], ["Rh", "2s", 0.5, 0, 0.2453], ["Zn", "1c", 0, 0, 0.5], ["Zn", "2r", 0, 0.5, 0.2507]], "relaxed_in": "r²SCAN", "starting_structure": "a calculated one from the Alexandria database"}, "values": {"anisotropy_constant_MJ_per_m3": 0.064, "anisotropy_energy_meV_per_magnetic_atom": 0.043, "easy_axis": "a", "hard_axis": "b", "direction_is_clear_of_the_k_point_error": false, "orbital_moments_μB": {"spins along a": {"Fe": 0.059, "Rh1": 0.032, "Rh3": 0.031}, "spins along c": {"Fe": 0.054, "Rh1": 0.044, "Rh3": 0.028}}}, "ground_state": {"method": "r²SCAN", "program": "dft", "energy_above_hull_meV_per_atom": 13, "magnetic_order": "antiferromagnetic"}, "notes_on_the_results": {"notes": ["In the calculated order, spins are parallel out to 7.33 Å, and opposed in all of the Fe–Fe pairs at 8.42 Å and in none at 8.44 Å. The real crystal's pattern can be another.", "Spin–orbit coupling is added to the collinear state by second variation. In r²SCAN the spin moments within atomic spheres are Fe ±3.44, Rh1 ±0.62, Rh3 ±0.47 μB. The magnetic atoms are taken to be those of Fe.", "The easiest direction comes out as a. Spins along c cost 0.043 meV per magnetic atom more, and along b, the hardest, 0.129. The barrier between the first two is K = 0.064 MJ/m³, to within about 0.062 from the k-points and how they are summed. K is too near its error, so which direction is easier isn't settled.", "In meV per magnetic atom, the energy along c less that along a is made of −0.153 from spin–orbit coupling in second variation with smearing, +0.018 from removing the smearing and +0.178 from the dipolar fields between the atoms (without a sample's shape). Half the change in each element's spin–orbit energy is Fe +0.034, Rh −0.231, Zn +0.010. That splits what two elements cause together equally between them, and would add up to the first part if second order were exact.", "Orbital moments are means over a site's atoms, projected on orthogonalised (Löwdin) atomic orbitals, in second variation, and positive where parallel to the atom's spin.", "The dipolar part is summed over the spin density of the run without spin–orbit coupling. It leaves out each atom's field on itself, taking an atom to be all the points that lie nearest to it. With touching spheres as the atoms, it would be +0.177 meV per magnetic atom, in place of +0.178.", "In its projected form, r²SCAN sees the spin density only along the direction that is being tested, so a tilt of the spins away from that direction has no exchange field.", "The finest k-mesh has 1,600 points. The directions' energies are summed on it by tetrahedra, which have no smearing but converge more slowly with the k-mesh. The density, the spin and orbital moments and the elements' shares have a Gaussian smearing of 0.1 eV. The PAW data and the cutoff, of 561 eV, are the defaults of the DFT code."]}, "run_times": {"this_property": ["r²SCAN single point (16 atoms, 200 k-points, spin-polarised): 28 s on 8 vCPUs (Intel Xeon).", "NumPy and SciPy, dipolar sum over the spin density: 7 s on 8 vCPUs (Intel Xeon).", "r²SCAN single point with force-theorem magnetic anisotropy, continued from the converged state (16 atoms, 200 k-points, 1,600-point k-mesh for the non-self-consistent bands, spin-polarised): 4.8 min on 8 vCPUs (Intel Xeon).", "Together these used 43 vCPU-minutes."]}}